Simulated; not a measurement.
{"formula": "Hf2Cr2C3", "space_group": "C2/m", "property": "phonon-limited electrical resistivity", "method": {"name": "An attempt at harmonic phonons and their coupling to each spin's electrons by linear response in PBEsol, without spin–orbit coupling", "program": "dft", "known_error": "It leaves out magnons and disorder of the spins, and in our tests it gave 0.24 to 0.79 times the measured resistivities of seven magnets that are ordered at 300 K, and Fe's current a polarisation of 21%, against 77% measured in a film (arXiv:2412.20531)."}, "notes": ["It's in PBEsol since we don't run r²SCAN's linear response on magnets.", "The remaining notes are on the crystal's structure and ground state.", "r²SCAN puts the magnetic metals Cr, Fe and Co too low in energy beside many of their compounds, so one that has been made can seem unstable, most of all where that element is among its competing phases.", "r²SCAN can give a metal moments that are too large, or that the real one lacks, and can choose the wrong order."], "structure": {"cell": {"a": 10.68, "b": 3.148, "c": 5.21, "beta": 109.52}, "sites": [["Hf", "4i", 0.3898, 0, 0.1638], ["Cr", "4i", 0.1552, 0, 0.3366], ["C", "2a", 0, 0, 0], ["C", "4i", 0.2454, 0, 0.7357]], "relaxed_in": "r²SCAN", "starting_structure": "a calculated one, made by putting other elements into a structure from the Materials Project or the Crystallography Open Database and relaxing it with the learned potential PET-OMat"}, "values": {"resistivity_300K_microohm_cm": null}, "ground_state": {"method": "r²SCAN", "program": "dft", "energy_above_hull_meV_per_atom": 56, "magnetic_order": "antiferromagnetic"}, "notes_on_the_results": {"notes": ["No value is given. PBEsol loses its moments, so the response would be of another state than the ground state's. Either state may be the real one."]}, "run_times": {"this_property": ["PBEsol single point (14 atoms, 80 k-points, spin-polarised): 8 s on 4 vCPUs (AMD EPYC 9R45).", "PBEsol single point, 2 runs (14 atoms, 576 k-points): 8 s and 21 s (spin-polarised) on 16 vCPUs.", "PBEsol relaxation (14 atoms, 240 k-points, 8 steps): 20 s on 16 vCPUs (Intel Xeon).", "Together these used 14 vCPU-minutes."]}}